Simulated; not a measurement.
{"formula": "Al2CO", "space_group": "Pna2_1", "property": "large polarons", "method": {"name": "r²SCAN, by Fröhlich's model and Feynman's solution of it, from the band masses, the Born charges and the vibrations at Γ", "program": "dft", "known_error": "In our tests on six simple semiconductors and halides, the electrons' coupling lay within 20% of the value that follows from measurements in five (listed by Devreese, arXiv:cond-mat/0004497) and was half of it in CuCl (whose measured phonon we took from memory), and holes, edges of d or f bands and compounds of Pb, Bi or Po weren't tested."}, "notes": ["Masses are in electron masses, at the polar phonons' energy from each band edge, and α is the Fröhlich coupling. The model leaves out short-range forces, which can trap a carrier whatever its α.", "Here k is in the reciprocal vectors of the cell that is given.", "The remaining notes are on the crystal's structure and ground state.", "The gap in r²SCAN is typically 20 to 30% too narrow, by our tests."], "structure": {"cell": {"a": 5.603, "b": 6.259, "c": 5.073}, "sites": [["Al", "4a", 0.0771, 0.1336, 0], ["Al", "4a", 0.0805, 0.618, 0.0049], ["C", "4a", 0.1015, 0.6236, 0.3842], ["O", "4a", 0.0795, 0.1239, 0.3819]], "relaxed_in": "r²SCAN", "starting_structure": "a calculated one from the Alexandria database"}, "values": {"electron_frohlich_coupling": 0.739, "electron_polaron_binding_meV": 68, "electron_polaron_mass_m_e": 0.34, "hole_frohlich_coupling": 1.63, "hole_polaron_binding_meV": 152, "hole_polaron_mass_m_e": 1.9, "mean_longitudinal_polar_phonon_meV": 92}, "ground_state": {"method": "r²SCAN", "program": "dft", "energy_above_hull_meV_per_atom": 82, "magnetic_order": "none"}, "notes_on_the_results": {"notes": ["ε∞ is 4.92 and ε₀ is 10.8, and 1/ε∞ − 1/ε₀, as a mean over directions, is 0.110. The longitudinal polar modes that screen most lie between 69 and 117 meV.", "Electrons, at Γ: the conductivity mass is 0.30, and α uses ⟨√m⟩² = 0.30. Summed over the polar modes, α is 0.74, and with a mean phonon of 92 meV the length √(ħ/2mω) is 11.9 Å. The polaron is bound by 68.3 meV, and its mass is 0.34.", "Holes, at the zone-boundary point k = (0, 0.5, 0.5): the conductivity mass is 1.4, and α uses ⟨√m⟩² = 1.4, over 2 bands. Summed over the polar modes, α is 1.63, and with a mean phonon of 91 meV the length √(ħ/2mω) is 5.4 Å. That is only a few atomic spacings, so the model's values are rough. The polaron is bound by 152 meV, and its mass is 1.9. With the band's anisotropy, the coupling is taken to add to the polaron's mass as α = 1.81 would in a round band. The bands' mixing, which is left out, would make the polaron heavier. By direction and band, the masses run from about 0.64 to 3.1 or more, so one mass stands for them only roughly."]}, "run_times": {"this_property": ["r²SCAN DFPT Γ-point phonons, permittivity and Born charges with their ground state (16 atoms, 54 k-points, further k-points of its own for the field's response): 21 s on 16 vCPUs (AMD EPYC).", "r²SCAN single point with band energies, 2 runs (16 atoms, 54 k-points, bands at 56 k-points): 14 to 15 s each on 4 vCPUs (AMD EPYC).", "Together these used 7.5 vCPU-minutes."]}}